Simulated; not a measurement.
{"formula": "La2ZnSnS5", "space_group": "Cmc2_1", "property": "spontaneous polarisation and its reversal", "method": {"name": "r²SCAN, by the Berry phase along a path from a relaxed non-polar structure, at 0 K", "program": "The DFT code, with our own scripts for that structure, the path, the branch and the barrier", "known_error": "In our tests on 22 ferroelectric phases, the polarisation at 0 K was typically 28% from the one measured at finite temperature and usually too high, by half or more in all five with barriers under 5 meV per atom. At worst it was 6.6 times the measured one in SrBi₂Ta₂O₉ and 3.5 times in Sn₂P₂S₆, or 1.9 and 2.3 times other published values, which we took up only after seeing those misses. No measurement tests the barrier or the field."}, "notes": ["The polarisation is the change from the reference, a non-polar structure halfway to the reversed crystal, on the one branch that the Berry phase follows over 6 points of a path from there to the crystal, which are interpolated and not relaxed. It is the charge that this route carries, and one that moves other atoms, or turns whole molecules, can give another size or the opposite sign.", "The reference was relaxed with its symmetry held, and is given with its own axes, origin and order of sites.", "The ideal field comes from the path's steepest slope of the energy against the polarisation, with the whole crystal turning over at once. Real crystals switch at far lower fields, by moving the walls between domains, if they don't break down first.", "Of six far references that were found, DFT was given only the two that a learned potential, PET-OMat, chose after relaxing each itself. No value here is the potential's.", "References were sought only in the crystal's primitive cell. An antipolar order that needs a larger cell wasn't tried, and could lie far lower, even below the crystal.", "Where a cation has a lone pair, as Pb, Bi and Sn can, r²SCAN can greatly overstate the polar distortion, as it did in PbTiO₃ and Sn₂P₂S₆.", "The values leave out spin–orbit coupling."], "caution": "Some of these results are doubtful; see the notes after them.", "structure": {"cell": {"a": 4.027, "b": 17.58, "c": 11.782}, "sites": [["La", "4a", 0, 0.1093, 0], ["La", "4a", 0, 0.1255, 0.38], ["Zn", "4a", 0, 0.4478, 0.2332], ["Sn", "4a", 0, 0.2056, 0.6729], ["S", "4a", 0, 0.0409, 0.6325], ["S", "4a", 0, 0.2869, 0.004], ["S", "4a", 0, 0.3255, 0.3396], ["S", "4a", 0, 0.3623, 0.6848], ["S", "4a", 0, 0.4937, 0.9102]], "relaxed_in": "r²SCAN", "starting_structure": "a calculated one from the Alexandria database"}, "values": {"spontaneous_polarisation_μC_per_cm2": 29.4, "switching_barrier_upper_bound_meV_per_atom": 57.8, "polar_well_depth_upper_bound_meV_per_atom": 55.6, "ideal_switching_field_upper_bound_MV_per_cm": 35.8, "its_components_along_the_axes_μC_per_cm2": {"c": 29.4}, "quanta_between_branches_μC_per_cm2": {"c": 45.3}, "shifts_along_the_polarisation_Å": {"La1": 0.36, "La2": 0.25, "Zn": 0.81, "Sn": 0.1, "S1": -0.37, "S2": 0.07, "S3": 0.1, "S4": 0.24, "S5": -0.05}, "reference_band_gap_eV": 1.0, "reference_energy_above_the_crystal_meV_per_atom": 55.6, "reference_structure": {"space_group": "Cmcm", "cell": {"a": 4.05, "b": 19.754, "c": 10.862}, "sites": [["La", "8f", 0, 0.405, 0.0554], ["Zn", "4c", 0, 0.0888, 0.25], ["Sn", "4c", 0, 0.725, 0.25], ["S", "4a", 0, 0, 0], ["S", "4c", 0, 0.5324, 0.25], ["S", "4c", 0, 0.8663, 0.25], ["S", "8f", 0, 0.1748, 0.0834]]}}, "ground_state": {"method": "r²SCAN", "program": "dft", "energy_above_hull_meV_per_atom": 83, "magnetic_order": "none"}, "notes_on_the_results": {"notes": ["The shifts of the crystal's sites run from the reference to the crystal, and are measured from the mean of the S atoms. The largest shift in any direction is 1.04 Å, of Zn.", "The path has a hump, 69% of the way from the crystal to the reference. It may be far smaller or absent on a better path, and another route could be easier. Without the hump, the barrier would be the reference's own height.", "The path has a gap at every point that was calculated.", "The search went on to far references, which take a large shear, or a shift of over 1.2 Å for some atom or 0.56 Å as a root mean square. Their paths' values are printed only for comparison, since a real crystal may well not switch by so long a route.", "A far one, in space group P2/m, lies 190 meV per atom above the crystal. Its unrelaxed path's barrier is 371 meV per atom, and it carries 15.9 μC/cm².", "A far one, in space group C2/c, lies 255 meV per atom above the crystal. It gives no polarisation, since it has no gap, or one under 0.15 eV, in r²SCAN (whose gaps are usually too narrow).", "The remaining notes are on the crystal's structure and ground state.", "At its size, the gap in r²SCAN is typically 20 to 40% too narrow, by our tests, and can be under half the real one."]}, "run_times": {"this_property": ["r²SCAN relaxation, 8 runs (18 atoms): from 9 s (120 k-points, 2 steps) to 67 s (81 k-points, 10 steps) on 16 vCPUs, summing to 4.3 min.", "r²SCAN single point with band energies, 5 runs (18 atoms): from 15 s (48 k-points, bands at 54 k-points) to 20 s (48 k-points, bands at 171 k-points) on 16 vCPUs, summing to 92 s.", "r²SCAN single point with Berry-phase polarisation, 6 runs (18 atoms, 108 k-points): 20 to 65 s each on 4 vCPUs, summing to 3.8 min.", "r²SCAN single point with Berry-phase polarisation, 10 runs (18 atoms, 108 k-points): 18 to 38 s each on 16 vCPUs, summing to 4.6 min.", "The learned potential PET-OMat, screening of polarisation-switching paths (18 atoms, 6 paths): 43 s on 4 vCPUs (AMD EPYC).", "r²SCAN single point (18 atoms, 240 k-points): 30 s on 16 vCPUs (Intel Xeon).", "Together these used 3.2 vCPU-hours."]}}